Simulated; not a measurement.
{"material": "amorphous SiO₂/largely crystalline HfO₂ with an oxide layer of 50% Ag and 50% Y, at 10.9×10¹⁴ cations/cm²", "family": "thinner and thicker dipole layers between amorphous silica and largely crystalline hafnia", "design": {"dopant": "Ag", "codopant": "Y", "share": 50, "cations": 12}, "added_cations_1e14_per_cm2": {"Ag": 5.44, "Y": 5.44}, "method": "Learned potentials made this structure. NEP89 quenched the two films, and PET-MAD relaxed them, and then, with every mass set to 25 u, melted the middle of the stack at 5000 K, held it at 3200 K for 4.5 ps, cooled it to 1400 K in 9 ps and then to 100 K, and relaxed it. r²SCAN at 500 eV (PAW, Γ point, dipole correction) then relaxed it for up to 12 steps, towards 0.12 eV/Å. Atoms tagged 0 stayed where the potentials put them, and those tagged 2 moved as one body. The undoped stacks' and crystalline oxides' values were calculated beforehand in the DFT code, with the same PAW files. A threshold shift is the vacuum step of a blank, which is the same stack with a layer of HfO₂, less this stack's. The blank's layer has as many cations as this one. What HSE06 adds to the blank is taken from a blank with eight. No cell was tested for whether bonds still join the silica to the hafnia.", "check_against_measurements": "At this dose the method failed its check. With La, Al and Y, mean shifts from the blank were 0.37 V off, where predicting no shift gives 0.29, though the three came out in the measured order. From the stack with no layer, which wasn't the check's zero, they were 0.20 V off. The measured values were interpolated or scaled from other doses, and the other elements and quantities are unchecked at this one. No measured shift was compared for Ag. Measured with Y alone, in other stacks: −0.14 V for 0.1 nm of its oxide, and −0.22 V for 0.7 nm (Zheng et al., IEEE Transactions on Electron Devices, 2022).", "limits": "There is no silicon channel, gate metal or fixed charge, and the layer was put at the interface by hand. The potentials have no explicit long-range electrostatics. PET-MAD's energies favour large dipoles more than r²SCAN's do, so it probably exaggerates differences between layers. The slab's free faces can set its gap. The melt's height is fixed by an assumed volume for each oxide, which the added thickness mostly repeats.", "note": "This is one small glass. Its step scatters from glass to glass by 0.6 to 1.2 V, depending on the layer, so only the mean of many is a prediction. A state's shares are as the DFT code divides it among the atoms, and another division would give other shares.", "zero_of_the_shifts": "The blank only adds HfO₂ to HfO₂, which should shift nothing, yet its vacuum step lies 0.41 ± 0.05 V from that of the stack with no layer, for an unknown cause. So the zero of these shifts is unsure by about that much, and those from the blank were mostly more negative than the measured ones.", "threshold_shift_of_all_cells_V": {"mean": -1.019, "standard_error": 0.088, "cells": 117, "mean_from_the_stack_with_no_layer": -0.579}, "left_out_of_the_mean_because": "the gap was under 0.2 eV", "r2SCAN": {"vacuum_step_hafnia_less_silica_eV": -0.432, "slab_gap_eV": 0.032, "highest_filled_state_shares": {"O": 0.4, "Si": 0.07, "Hf": 0.0, "Y": 0.0, "Ag": 0.53}, "lowest_empty_state_shares": {"O": 0.68, "Si": 0.0, "Hf": 0.03, "Y": 0.0, "Ag": 0.29}, "threshold_shift_V": -0.312, "largest_force_left_eV_per_angstrom": 0.085, "dopants": {"Ag": {"effective_coordination_number": 2.09, "oxygen_bond_angstrom": 2.21, "share_of_its_oxygens_on_Si": 0.75, "share_of_its_oxygens_on_Hf": 0.33}, "Y": {"effective_coordination_number": 5.5, "oxygen_bond_angstrom": 2.272, "share_of_its_oxygens_on_Si": 0.46, "share_of_its_oxygens_on_Hf": 0.58}}, "Si_O_Si_bridges": 39, "oxygens_on_one_Si": 17, "O_O_bonds": 0}, "structure_from_the_learned_potentials": {"cell_angstrom": [10.5, 10.5, 30.0], "elements": "O O O Si O Si O Si O O O Si Si O Si O Si O O Si O O O Si Si O O O Si Si O Si O Si O Si O Si O Si O O Si O Si O O O O Si O O O O O O O O O O Si O Si O Si O O O O O Si O Hf Hf O Hf O O O O O O Hf O Hf Hf O Hf O Hf O O O O O Hf Hf Hf O O Hf O Hf O O O O Hf Hf O O O Hf O O O Hf O O Hf O O O Hf O O O O O O Hf O Hf O O O Hf O O Hf O O Hf O O Y O Ag Y Ag O O O O Ag O Ag Ag Y O O Y O Y O O Y Ag", "tags": "111010011010001111101001000000111001010101100100101101010011110010001110222112122122121111221112111212121121212122121122212221212111212212121221111111111111111111111111", "positions_angstrom": [[10.132, 4.043, 13.485], [4.467, 0.029, 9.74], [2.086, 9.195, 9.969], [3.048, 6.274, 8.516], [5.801, 6.014, 10.105], [3.704, 4.766, 6.05], [3.866, 1.414, 7.561], [3.377, 9.85, 10.731], [3.617, 0.968, 14.242], [5.513, 8.206, 5.436], [7.211, 5.159, 12.34], [8.765, 9.824, 6.368], [5.03, 0.634, 8.378], [2.208, 0.648, 5.612], [3.072, 9.902, 14.699], [8.496, 9.824, 11.142], [5.818, 7.281, 9.111], [10.342, 7.419, 17.525], [8.443, 1.636, 9.886], [8.962, 6.721, 6.56], [6.348, 8.055, 13.015], [8.94, 5.704, 7.839], [10.147, 10.12, 5.524], [0.076, 6.395, 16.24], [7.987, 1.631, 8.355], [7.657, 6.452, 5.589], [0.04, 3.918, 8.997], [5.44, 9.821, 7.486], [5.764, 9.775, 5.879], [8.961, 4.293, 8.636], [4.284, 9.359, 19.028], [8.574, 8.393, 10.386], [2.913, 0.631, 11.608], [3.611, 1.467, 5.96], [2.461, 5.691, 5.448], [4.733, 7.935, 12.95], [8.666, 0.412, 7.558], [9.295, 0.734, 10.928], [1.766, 6.825, 7.694], [0.685, 9.624, 9.227], [6.324, 6.992, 7.633], [7.88, 4.422, 9.88], [0.965, 3.446, 14.207], [6.371, 1.542, 8.428], [6.106, 6.777, 6.028], [9.961, 8.528, 9.413], [8.414, 3.063, 7.706], [5.112, 5.533, 5.624], [4.106, 8.687, 11.598], [1.471, 6.856, 6.085], [7.062, 8.221, 9.687], [4.082, 8.754, 14.214], [4.819, 0.511, 5.284], [6.782, 3.076, 14.58], [8.879, 8.308, 6.965], [5.426, 3.776, 11.366], [3.632, 4.993, 7.671], [3.628, 3.132, 5.638], [1.667, 6.749, 16.006], [0.181, 0.422, 10.064], [9.009, 7.601, 18.417], [8.981, 7.219, 11.411], [1.202, 9.896, 6.031], [1.726, 8.403, 5.551], [6.599, 4.758, 10.886], [1.096, 9.805, 7.635], [4.09, 7.516, 8.714], [7.354, 10.024, 5.552], [9.419, 1.502, 12.299], [1.677, 2.423, 13.062], [2.387, 1.006, 13.077], [10.402, 6.494, 5.818], [4.141, 9.383, 24.282], [9.398, 9.378, 24.294], [5.288, 0.63, 24.716], [2.959, 9.458, 20.582], [2.066, 3.326, 17.154], [0.361, 2.378, 22.898], [4.464, 3.914, 16.009], [5.613, 5.882, 22.897], [5.284, 4.133, 24.711], [4.075, 0.735, 20.84], [4.137, 5.88, 24.281], [8.143, 2.378, 22.711], [2.832, 2.405, 20.411], [1.479, 0.63, 23.18], [7.008, 4.136, 21.041], [0.007, 2.931, 17.509], [0.355, 2.44, 15.358], [8.087, 2.453, 20.464], [0.364, 9.38, 22.899], [8.139, 5.882, 22.71], [1.642, 9.395, 19.026], [7.069, 10.011, 18.752], [4.043, 3.949, 20.452], [1.473, 7.629, 23.176], [2.806, 5.055, 16.535], [7.843, 0.689, 17.209], [7.003, 7.758, 21.05], [2.847, 0.635, 24.655], [6.2, 6.722, 16.76], [0.041, 7.625, 24.709], [3.07, 5.702, 20.439], [5.283, 7.631, 24.713], [2.13, 4.442, 14.653], [6.706, 0.668, 21.047], [8.102, 0.631, 24.673], [6.696, 5.903, 20.136], [4.138, 2.38, 24.284], [1.577, 0.494, 21.087], [2.886, 5.877, 22.693], [10.429, 4.883, 16.826], [1.475, 4.128, 23.177], [2.892, 9.391, 22.694], [1.198, 2.015, 19.073], [5.619, 9.383, 22.902], [5.358, 0.649, 19.252], [4.324, 6.383, 12.969], [2.844, 4.132, 24.65], [9.395, 2.376, 24.294], [0.358, 5.877, 22.894], [1.592, 4.162, 21.046], [8.098, 7.631, 24.667], [6.729, 4.131, 23.193], [0.04, 4.127, 24.712], [5.769, 1.194, 16.908], [2.891, 2.378, 22.693], [6.934, 2.148, 18.876], [2.844, 7.632, 24.645], [9.22, 0.672, 20.666], [7.874, 9.533, 20.573], [9.389, 3.296, 19.266], [9.393, 5.876, 24.293], [8.487, 2.612, 16.649], [8.097, 4.13, 24.667], [8.147, 9.388, 22.711], [0.265, 0.266, 19.436], [0.045, 0.627, 24.714], [2.14, 7.599, 21.04], [6.733, 0.632, 23.196], [2.525, 5.91, 18.495], [5.618, 2.38, 22.903], [6.728, 7.631, 23.194], [4.848, 6.531, 20.123], [9.396, 8.875, 19.387], [8.17, 6.668, 13.494], [8.624, 6.355, 19.383], [7.141, 9.577, 14.135], [8.747, 2.235, 14.347], [10.174, 3.752, 11.328], [6.663, 5.857, 15.083], [4.26, 6.836, 16.66], [8.201, 0.277, 15.326], [2.876, 9.968, 16.271], [10.305, 5.145, 20.251], [9.824, 0.797, 17.747], [0.538, 6.444, 10.798], [1.926, 4.399, 9.69], [3.561, 1.804, 16.572], [7.73, 7.847, 17.427], [3.924, 1.948, 18.662], [6.477, 3.42, 16.849], [9.641, 6.756, 15.005], [2.658, 8.077, 17.601], [6.434, 5.314, 18.109], [1.749, 10.118, 13.725], [5.435, 4.4, 13.643], [3.369, 6.001, 11.047]]}, "structure_after_r2SCAN": {"cell_angstrom": [10.5, 10.5, 30.0], "elements": "O O O Si O Si O Si O O O Si Si O Si O Si O O Si O O O Si Si O O O Si Si O Si O Si O Si O Si O Si O O Si O Si O O O O Si O O O O O O O O O O Si O Si O Si O O O O O Si O Hf Hf O Hf O O O O O O Hf O Hf Hf O Hf O Hf O O O O O Hf Hf Hf O O Hf O Hf O O O O Hf Hf O O O Hf O O O Hf O O Hf O O O Hf O O O O O O Hf O Hf O O O Hf O O Hf O O Hf O O Y O Ag Y Ag O O O O Ag O Ag Ag Y O O Y O Y O O Y Ag", "tags": "111010011010001111101001000000111001010101100100101101010011110010001110222112122122121111221112111212121121212122121122212221212111212212121221111111111111111111111111", "positions_angstrom": [[10.222, 4.301, 13.344], [4.494, 0.024, 9.737], [2.079, 9.206, 9.969], [3.048, 6.274, 8.516], [5.802, 6.068, 10.092], [3.704, 4.766, 6.05], [3.866, 1.414, 7.561], [3.361, 9.907, 10.699], [3.712, 1.232, 14.017], [5.513, 8.206, 5.436], [7.228, 5.284, 12.284], [8.765, 9.824, 6.368], [5.03, 0.634, 8.378], [2.208, 0.648, 5.612], [3.158, 10.208, 14.57], [8.542, 9.886, 11.14], [5.812, 7.328, 9.093], [10.583, 7.768, 17.327], [8.44, 1.667, 9.887], [8.962, 6.721, 6.56], [6.394, 8.215, 13.052], [8.94, 5.704, 7.839], [10.147, 10.12, 5.524], [0.276, 6.764, 16.01], [7.987, 1.631, 8.355], [7.657, 6.452, 5.589], [0.04, 3.918, 8.997], [5.44, 9.821, 7.486], [5.764, 9.775, 5.879], [8.961, 4.293, 8.636], [4.499, 9.717, 18.811], [8.567, 8.466, 10.346], [2.866, 0.751, 11.46], [3.611, 1.467, 5.96], [2.461, 5.691, 5.448], [4.776, 8.097, 12.953], [8.666, 0.412, 7.558], [9.345, 0.788, 10.891], [1.766, 6.825, 7.694], [0.688, 9.649, 9.208], [6.324, 6.992, 7.633], [7.884, 4.445, 9.875], [1.102, 3.721, 14.005], [6.371, 1.542, 8.428], [6.106, 6.777, 6.028], [9.952, 8.579, 9.385], [8.414, 3.063, 7.706], [5.112, 5.533, 5.624], [4.115, 8.791, 11.597], [1.471, 6.856, 6.085], [7.045, 8.298, 9.668], [4.116, 8.991, 14.165], [4.819, 0.511, 5.284], [6.882, 3.267, 14.425], [8.879, 8.308, 6.965], [5.447, 3.842, 11.353], [3.632, 4.993, 7.671], [3.628, 3.132, 5.638], [1.858, 7.124, 15.729], [0.204, 0.474, 10.007], [9.271, 7.94, 18.247], [8.978, 7.28, 11.348], [1.202, 9.896, 6.031], [1.726, 8.403, 5.551], [6.61, 4.823, 10.852], [1.096, 9.805, 7.635], [4.09, 7.516, 8.714], [7.354, 10.024, 5.552], [9.561, 1.614, 12.222], [1.771, 2.687, 12.853], [2.422, 1.238, 12.914], [10.402, 6.494, 5.818], [4.278, 9.77, 24.017], [9.534, 9.766, 24.029], [5.424, 1.017, 24.451], [3.148, 9.839, 20.328], [2.262, 3.662, 16.924], [0.498, 2.765, 22.632], [4.597, 4.216, 15.779], [5.75, 6.269, 22.632], [5.42, 4.52, 24.446], [4.247, 1.1, 20.589], [4.274, 6.267, 24.016], [8.28, 2.766, 22.446], [2.965, 2.674, 20.138], [1.615, 1.017, 22.914], [7.141, 4.498, 20.773], [0.225, 3.274, 17.231], [0.546, 2.714, 15.175], [8.251, 2.822, 20.257], [0.501, 9.767, 22.634], [8.276, 6.269, 22.445], [1.849, 9.775, 18.775], [7.271, 10.381, 18.515], [4.011, 4.348, 20.408], [1.61, 8.016, 22.91], [2.954, 5.4, 16.28], [8.01, 1.08, 17.013], [7.174, 8.156, 20.76], [2.984, 1.022, 24.389], [6.389, 7.073, 16.603], [0.177, 8.012, 24.444], [3.247, 6.186, 20.183], [5.42, 8.018, 24.447], [2.265, 4.734, 14.411], [6.878, 1.065, 20.777], [8.238, 1.018, 24.407], [6.92, 6.29, 19.932], [4.275, 2.767, 24.018], [1.75, 0.885, 20.813], [3.023, 6.264, 22.427], [10.699, 5.248, 16.597], [1.612, 4.515, 22.911], [3.029, 9.778, 22.429], [1.36, 2.367, 18.816], [5.755, 9.77, 22.637], [5.553, 1.013, 19.002], [4.377, 6.544, 12.984], [2.981, 4.519, 24.385], [9.532, 2.763, 24.028], [0.495, 6.264, 22.628], [1.692, 4.575, 20.691], [8.235, 8.018, 24.402], [6.866, 4.518, 22.928], [0.177, 4.514, 24.446], [5.926, 1.548, 16.744], [3.028, 2.765, 22.428], [7.181, 2.535, 18.631], [2.981, 8.019, 24.379], [9.401, 1.072, 20.404], [8.066, 9.925, 20.339], [9.615, 3.796, 19.107], [9.53, 6.264, 24.028], [8.688, 3.014, 16.422], [8.234, 4.517, 24.402], [8.284, 9.775, 22.446], [0.434, 0.604, 19.185], [0.182, 1.014, 24.449], [2.273, 7.974, 20.749], [6.87, 1.019, 22.931], [2.648, 6.268, 18.263], [5.754, 2.768, 22.638], [6.865, 8.018, 22.929], [5.04, 6.859, 19.851], [9.624, 9.222, 19.209], [8.236, 6.801, 13.397], [8.946, 6.67, 19.238], [7.267, 9.764, 14.08], [8.849, 2.502, 14.155], [10.203, 3.88, 11.236], [6.845, 5.987, 15.086], [4.443, 7.125, 16.508], [8.327, 0.578, 15.158], [3.029, 10.364, 16.144], [10.495, 5.481, 20.04], [9.997, 1.184, 17.523], [0.578, 6.539, 10.821], [1.953, 4.421, 9.718], [3.762, 2.15, 16.367], [7.952, 8.136, 17.329], [4.132, 2.384, 18.471], [6.678, 3.838, 16.607], [9.774, 7.102, 14.832], [2.822, 8.424, 17.353], [6.659, 5.688, 17.952], [1.79, 10.397, 13.661], [5.443, 4.528, 13.531], [3.344, 6.084, 11.097]]}, "run_times": ["melt and quench of 2 cells with the learned potential PET-MAD, 64 runs (168 atoms): 2,908 to 5,626 s each on 4 vCPUs (AMD EPYC, Intel Xeon).", "r²SCAN relaxation, 120 runs (168 atoms): 112 to 866 s each on 16 vCPUs (AMD EPYC, Intel Xeon).", "HSE06 single point, 4 runs (168 atoms): 666 to 1,757 s each on 16 vCPUs (AMD EPYC, Intel Xeon)."]}